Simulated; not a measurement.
{"formula": "La6Ru2RhAu", "space_group": "R3", "property": "Mössbauer parameters", "of": {"nucleus": "197Au"}, "method": {"name": "r²SCAN", "program": "dft", "known_error": "Those of linear gold(I) were 11 to 38% too small, and those of square-planar gold(III) up to 1.9 mm/s off, most of all where the measured one is near zero."}, "notes": ["Spin–orbit coupling is left out, which can move the gradients at and beside Au. In our tests it moved some heavy elements' by next to nothing, and Bi's in Bi₂Se₃ by over half.", "The line was fitted to shifts from −1.47 to +2.45 mm/s, so one outside that range may be further off."], "structure": {"cell": {"a": 7.255, "c": 19.883}, "sites": [["La", "9b", 0.0041, 0.6446, 0], ["La", "9b", 0.0171, 0.3433, 0.505], ["Ru", "3a", 0, 0, 0.2491], ["Ru", "3a", 0, 0, 0.7532], ["Rh", "3a", 0, 0, 0.587], ["Au", "3a", 0, 0, 0.0848]], "relaxed_in": "r²SCAN", "starting_structure": "a calculated one from the Alexandria database"}, "values": {"sites": {"Au": {"isomer_shift_mm_per_s": null, "quadrupole_splitting_mm_per_s": -1.79, "Vzz_1e21_V_per_m2": -16.9, "asymmetry": 0, "Vzz_axis": "along c (towards a neighbouring Ru)"}}}, "ground_state": {"method": "r²SCAN", "program": "dft", "energy_above_hull_meV_per_atom": 81, "magnetic_order": "none"}, "notes_on_the_results": {"notes": ["The parameters are for atoms at rest. Velocities are for the γ ray of 77.3 keV. The splitting has the sign of eQVzz, for the ground level's tabulated quadrupole moment Q of +547 mb (Stone, IAEA, INDC(NDS)-0833, 2021).", "At Au the isomer shift comes out as +8.88 mm/s.", "By Löwdin's projections in the DFT code, Au's d orbitals hold 9.58 electrons, and dxy + dx²−y² − (dxz + dyz)/2 − dz² is 0.00, with z along the axis of Vzz. These counts move charge from anions to cations, so they compare only between sites with like neighbours, and to about 0.03 electron. A positive imbalance makes Vzz more positive, but uneven p orbitals, which aren't counted, often outweigh it.", "The isomer shift is against a source in Pt, from the density at the nucleus by a straight line that is fitted to the measured shifts of 12 sites. It misses those by nearly a fifth of their range, so the shift isn't given as a value."]}, "run_times": {"this_property": ["r²SCAN single point with electric field gradients (10 atoms, 12×12×12 k-mesh): 1.9 min on 16 vCPUs (Intel Xeon).", "r²SCAN single point with electric field gradients on a coarser k-mesh as a check (10 atoms, 9×9×9 k-mesh): 5.9 min on 4 vCPUs (Intel Xeon).", "r²SCAN single point (10 atoms, 7×7×7 k-mesh): 28 s on 16 vCPUs (AMD EPYC).", "Together these used 61 vCPU-minutes."]}}